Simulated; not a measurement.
{"formula": "CsTlNiBr6", "space_group": "P312", "property": "band gap", "method": {"name": "HSE06, without phonons or spin–orbit coupling, but for the values that name the coupling", "program": "dft", "known_error": "In our tests on 44 magnetic insulators of 3d metals, HSE06 missed the measured gap, mostly an edge of absorption, by 0.7 eV on average, and was usually too wide."}, "notes": ["The least direct gap is taken within one spin.", "HSE06's band edges were sought on its k-mesh, at points where the ground state's bands lie at or near their edges, and where its own levels pointed to a narrower gap. So a place that symmetry doesn't fix is usually taken from those bands, and is only rough.", "Excitations within a partly filled d shell can absorb light far below this gap.", "That is with the moments along c, and is only an estimate, since a magnet's band edges may be other states in the two methods.", "Coordinates of k are in the reciprocal axes of the conventional cell.", "The remaining notes are on the crystal's structure and ground state.", "r²SCAN+U+rVV10 can choose the wrong magnetic order, or give one to a crystal that really has none."], "caution": "The crystal's structure or ground state is in some doubt; see the notes after the results.", "values": {"band_gap_eV": 2.64, "gap_type": "indirect, but nearly direct", "valence_top_at": "near k = (0.14, −0.07, 0.34)", "conduction_bottom_at": "Γ", "least_direct_gap_eV": 2.66, "least_direct_gap_at": "Γ", "band_gap_with_spin_orbit_eV": 2.52, "sizes_of_the_largest_moments_within_atomic_spheres_μB": {"Ni": 1.66}}, "structure": {"cell": {"a": 6.819, "c": 8.172}, "sites": [["Cs", "1a", 0, 0, 0], ["Tl", "1d", "1/3", "2/3", 0.5], ["Ni", "1f", "2/3", "1/3", 0.5], ["Br", "6l", 0.3727, 0.0218, 0.6861]], "relaxed_in": "r²SCAN+U+rVV10 (U = 2.4 eV on Ni)", "starting_structure": "a calculated one from the Alexandria database"}, "ground_state": {"method": "r²SCAN+U+rVV10", "program": "dft", "energy_above_hull_meV_per_atom": 59, "band_gap_eV": 1.99, "band_gap_with_spin_orbit_eV": 1.87, "magnetic_order": "ferromagnetic", "kind_of_order_is_decided_in_this_method": false}, "notes_on_the_results": {"notes": ["At their nearest, the two edges' k-points lie 0.29 Å⁻¹ apart.", "Both edges belong to the majority spin.", "The gap with spin–orbit coupling is HSE06's, less the 0.12 eV that the coupling takes from the gap in r²SCAN+U+rVV10 on this structure.", "The remaining notes are on the crystal's structure and ground state.", "The magnetic order is undecided, since the lowest states are too close to rank with confidence.", "The gap depends on the order: in r²SCAN+U+rVV10 and on the same k-points, another state, with opposed spins and no net moment, has a gap that is 0.05 eV wider."]}, "run_times": {"this_property": ["HSE06 single point with band energies (9 atoms, 3×3×3 k-mesh, bands at 5 k-points, spin-polarised): 54 s on 16 vCPUs (Intel Xeon)."]}}